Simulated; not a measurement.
{"material": "amorphous SiO₂/largely crystalline HfO₂ with an oxide layer of 75% W and 25% Sr", "family": "dipole layers between amorphous silica and largely crystalline hafnia", "design": {"dopant": "W", "codopant": "Sr", "share": 25}, "added_cations_1e14_per_cm2": {"Sr": 1.81, "W": 5.44}, "method": "Learned potentials made this structure. NEP89 quenched the two films, and PET-MAD relaxed them, and then, with every mass set to 25 u, melted the middle of the stack at 5000 K, held it at 3200 K for 4.5 ps, cooled it to 1400 K in 9 ps and then to 100 K, and relaxed it. r²SCAN at 500 eV (PAW, Γ point, dipole correction) then relaxed it for up to 12 steps, towards 0.12 eV/Å. Atoms tagged 0 stayed where the potentials put them, and those tagged 2 moved as one body. The undoped stacks' and crystalline oxides' values were calculated beforehand in the DFT code, with the same PAW files. A threshold shift is the vacuum step of a blank, which is the same stack with a layer of HfO₂, less this stack's.", "check_against_measurements": "This method missed its check: for six elements, differences between mean shifts were 0.32 V off, where 0.25 was allowed and predicting no change gives 0.44. That supports a large change's direction, and not its size. The other quantities are unchecked. Measured with Sr alone, in other stacks: the most negative of five caps of unknown dose (Kirsch et al., Applied Physics Letters, 2008), whose shifts were 0.25 to 0.6 V in size (Sivasubramani et al., VLSI Symposium 2007). No measured shift was compared for W.", "limits": "There is no silicon channel, gate metal or fixed charge, and the layer was put at the interface by hand. The potentials have no explicit long-range electrostatics. PET-MAD's energies favour large dipoles more than r²SCAN's do, so it probably exaggerates differences between layers. The slab's free faces can set its gap. The melt's height is fixed by an assumed volume for each oxide, which the added thickness mostly repeats.", "note": "This is one small glass. Its step scatters from glass to glass by 0.6 to 1.2 V, depending on the layer, so only the mean of many is a prediction. A state's shares are as the DFT code divides it among the atoms, and another division would give other shares.", "zero_of_the_shifts": "The blank only adds HfO₂ to HfO₂, which should shift nothing, yet its vacuum step lies 0.26 ± 0.05 V from that of the stack with no layer, for an unknown cause. So the zero of these shifts is unsure by about that much, and those from the blank were mostly more negative than the measured ones.", "threshold_shift_of_all_cells_V": {"mean": -0.501, "standard_error": 0.077, "cells": 128, "mean_from_the_stack_with_no_layer": -0.236}, "r2SCAN": {"vacuum_step_hafnia_less_silica_eV": -1.192, "slab_gap_eV": 2.392, "highest_filled_state_shares": {"O": 0.95, "Si": 0.04, "Hf": 0.0, "W": 0.0, "Sr": 0.01}, "lowest_empty_state_shares": {"O": 0.38, "Si": 0.01, "Hf": 0.05, "W": 0.56, "Sr": 0.0}, "threshold_shift_V": -0.488, "largest_force_left_eV_per_angstrom": 0.06, "dopants": {"Sr": {"effective_coordination_number": 4.57, "oxygen_bond_angstrom": 2.552, "share_of_its_oxygens_on_Si": 0.6, "share_of_its_oxygens_on_Hf": 0.2}, "W": {"effective_coordination_number": 4.4, "oxygen_bond_angstrom": 1.826, "share_of_its_oxygens_on_Si": 0.11, "share_of_its_oxygens_on_Hf": 0.74}}, "Si_O_Si_bridges": 44, "oxygens_on_one_Si": 8, "O_O_bonds": 0}, "structure_from_the_learned_potentials": {"cell_angstrom": [10.5, 10.5, 31.0], "elements": "O O Si O O Si O Si Si O O O Si O O O O O O O O O O Si O O O O O Si Si O Si Si O O O O Si O O O O Si Si O Si Si Si O O Si Si O Si O O O Si O O O Si O Si O O Si O O O Si O O Hf O O O Hf O Hf O O O O O O Hf O O Hf O O O O O Hf O Hf O Hf O Hf O Hf Hf O Hf Hf Hf O Hf O O Hf O O Hf O Hf O Hf O O O O O O O O Hf Hf O Hf O O O O Hf O Hf O O O O O O O W O Sr W O W O O O O O O O O Sr O W O O W O W O O", "tags": "1011100100000111101111000110011001011110001000101000001011010010000110101212212112111221121111211222112222122221212121221122122111121112222112121111111111111111111111111111", "positions_angstrom": [[6.442, 6.795, 11.185], [4.267, 9.809, 9.081], [1.991, 9.945, 12.512], [0.301, 5.127, 14.589], [6.942, 7.863, 17.655], [1.011, 0.326, 7.034], [6.202, 9.382, 7.161], [7.48, 10.455, 12.236], [4.406, 6.244, 7.503], [1.91, 1.123, 5.932], [3.037, 5.492, 7.893], [6.726, 3.792, 5.473], [10.164, 8.204, 6.921], [1.234, 6.636, 10.174], [0.245, 1.644, 14.214], [2.675, 8.763, 13.385], [8.409, 3.369, 11.961], [7.624, 4.59, 7.891], [2.249, 9.699, 10.945], [6.116, 10.116, 13.149], [2.552, 0.91, 13.148], [3.191, 1.447, 10.19], [8.337, 10.475, 8.151], [10.288, 6.881, 9.463], [7.386, 8.302, 9.2], [2.093, 4.146, 9.709], [7.869, 9.055, 11.595], [5.408, 3.419, 7.755], [9.9, 5.67, 8.457], [3.478, 7.496, 13.96], [5.147, 6.12, 11.973], [10.489, 1.35, 7.739], [3.357, 1.663, 6.459], [2.157, 5.429, 10.723], [8.288, 2.269, 6.819], [2.283, 3.411, 13.964], [1.421, 4.88, 12.071], [2.319, 1.56, 15.818], [7.664, 7.731, 10.662], [9.252, 4.658, 5.969], [2.946, 2.609, 7.74], [0.332, 9.541, 6.308], [4.814, 7.278, 13.1], [2.288, 4.052, 8.068], [7.985, 3.82, 6.501], [8.599, 2.178, 9.455], [7.745, 2.644, 10.752], [4.647, 9.438, 7.54], [2.871, 0.021, 9.614], [0.233, 6.815, 6.286], [1.908, 10.267, 8.258], [6.268, 4.406, 8.744], [8.918, 1.454, 8.058], [4.84, 5.424, 6.137], [1.841, 1.879, 14.295], [10.433, 8.205, 8.535], [2.645, 6.117, 13.938], [6.46, 3.58, 10.136], [7.622, 9.087, 7.814], [9.108, 6.974, 10.597], [4.16, 0.255, 6.687], [5.475, 5.844, 8.711], [10.034, 0.169, 14.043], [4.175, 7.852, 7.293], [10.364, 5.351, 6.924], [8.543, 8.26, 6.762], [1.026, 4.237, 7.067], [1.62, 4.898, 13.669], [3.722, 5.843, 11.084], [4.233, 2.712, 5.543], [7.038, 1.198, 11.293], [5.255, 3.833, 6.158], [8.456, 2.601, 15.882], [6.639, 0.794, 25.467], [6.824, 2.716, 21.404], [6.642, 4.293, 25.476], [1.387, 0.792, 25.467], [10.277, 1.206, 17.631], [2.683, 9.534, 25.098], [6.183, 9.655, 19.881], [6.375, 5.962, 21.352], [9.409, 2.541, 23.708], [5.438, 0.877, 21.876], [1.181, 6.007, 19.836], [7.772, 3.806, 18.227], [9.08, 7.793, 25.519], [6.687, 6.04, 23.515], [5.588, 3.836, 18.23], [5.503, 4.179, 21.915], [6.684, 9.543, 23.51], [9.822, 6.084, 20.976], [0.158, 0.698, 21.82], [0.633, 9.889, 19.55], [5.683, 7.85, 21.938], [6.688, 2.55, 23.513], [0.11, 4.387, 21.868], [0.134, 9.731, 17.393], [1.435, 6.038, 23.515], [2.686, 2.537, 25.101], [6.639, 7.795, 25.468], [9.536, 0.666, 19.922], [7.924, 4.509, 21.231], [7.935, 9.54, 25.093], [4.155, 9.536, 23.708], [0.021, 0.791, 23.993], [7.936, 2.539, 25.097], [2.588, 1.088, 21.267], [7.936, 6.04, 25.1], [2.684, 6.035, 25.102], [0.021, 7.79, 23.994], [3.829, 7.787, 25.525], [4.264, 0.449, 20.32], [3.834, 4.286, 25.527], [8.023, 0.63, 21.238], [5.27, 7.788, 23.997], [0.243, 7.813, 21.753], [4.158, 6.038, 23.714], [6.997, 9.936, 18.097], [1.387, 7.787, 25.47], [0.024, 4.291, 23.998], [2.631, 3.866, 20.803], [1.526, 9.564, 21.336], [9.08, 0.788, 25.518], [9.407, 9.542, 23.702], [3.741, 4.64, 18.48], [3.828, 0.782, 25.52], [1.438, 2.547, 23.514], [2.146, 5.92, 16.579], [10.241, 2.482, 19.928], [3.327, 9.258, 20.633], [7.152, 9.17, 21.543], [5.275, 4.29, 24.001], [4.337, 0.094, 15.334], [1.143, 2.587, 21.386], [6.291, 5.647, 19.273], [4.16, 2.54, 23.714], [1.434, 9.538, 23.511], [9.083, 4.289, 25.521], [5.269, 0.788, 23.995], [8.085, 7.354, 21.234], [0.104, 5.669, 16.507], [1.391, 4.29, 25.475], [8.974, 6.165, 18.958], [9.408, 6.04, 23.711], [8.643, 6.06, 16.302], [2.259, 9.604, 17.091], [8.537, 0.388, 13.402], [0.408, 9.91, 12.891], [2.563, 7.654, 17.001], [3.332, 7.337, 18.503], [7.567, 4.202, 13.975], [5.922, 0.51, 14.738], [8.91, 9.479, 18.463], [7.503, 6.173, 17.818], [2.826, 1.442, 18.689], [7.926, 1.303, 18.505], [0.591, 7.678, 17.135], [3.757, 7.81, 15.562], [6.264, 5.176, 16.792], [5.656, 2.494, 19.746], [5.941, 2.197, 14.278], [5.548, 4.744, 12.647], [4.291, 2.73, 11.69], [4.823, 10.443, 17.961], [9.03, 2.643, 17.51], [4.087, 6.188, 20.88], [10.366, 3.938, 17.404], [3.544, 1.013, 17.165], [4.694, 2.403, 16.967], [2.897, 5.384, 19.909], [7.009, 0.046, 16.075], [10.052, 9.903, 15.456]]}, "structure_after_r2SCAN": {"cell_angstrom": [10.5, 10.5, 31.0], "elements": "O O Si O O Si O Si Si O O O Si O O O O O O O O O O Si O O O O O Si Si O Si Si O O O O Si O O O O Si Si O Si Si Si O O Si Si O Si O O O Si O O O Si O Si O O Si O O O Si O O Hf O O O Hf O Hf O O O O O O Hf O O Hf O O O O O Hf O Hf O Hf O Hf O Hf Hf O Hf Hf Hf O Hf O O Hf O O Hf O Hf O Hf O O O O O O O O Hf Hf O Hf O O O O Hf O Hf O O O O O O O W O Sr W O W O O O O O O O O Sr O W O O W O W O O", "tags": "1011100100000111101111000110011001011110001000101000001011010010000110101212212112111221121111211222112222122221212121221122122111121112222112121111111111111111111111111111", "positions_angstrom": [[6.403, 6.782, 11.154], [4.267, 9.809, 9.081], [1.795, 9.878, 12.39], [0.181, 5.058, 14.513], [6.756, 7.773, 17.305], [1.011, 0.326, 7.034], [6.202, 9.382, 7.161], [7.33, 10.416, 12.106], [4.406, 6.244, 7.503], [1.91, 1.123, 5.932], [3.037, 5.492, 7.893], [6.726, 3.792, 5.473], [10.164, 8.204, 6.921], [1.24, 6.655, 10.144], [0.042, 1.621, 14.006], [2.38, 8.646, 13.276], [8.309, 3.282, 11.987], [7.624, 4.59, 7.891], [2.175, 9.65, 10.853], [5.918, 10.068, 12.924], [2.357, 0.82, 13.028], [3.196, 1.427, 10.2], [8.337, 10.475, 8.151], [10.288, 6.881, 9.463], [7.386, 8.302, 9.2], [2.047, 4.123, 9.687], [7.834, 9.01, 11.577], [5.408, 3.419, 7.755], [9.9, 5.67, 8.457], [3.302, 7.447, 13.819], [5.078, 6.133, 11.919], [10.489, 1.35, 7.739], [3.357, 1.663, 6.459], [2.102, 5.407, 10.692], [8.288, 2.269, 6.819], [2.142, 3.342, 13.814], [1.279, 4.878, 11.989], [2.061, 1.493, 15.642], [7.644, 7.695, 10.643], [9.252, 4.658, 5.969], [2.946, 2.609, 7.74], [0.332, 9.541, 6.308], [4.651, 7.332, 12.96], [2.288, 4.052, 8.068], [7.985, 3.82, 6.501], [8.599, 2.178, 9.455], [7.694, 2.606, 10.729], [4.647, 9.438, 7.54], [2.865, 0.015, 9.604], [0.233, 6.815, 6.286], [1.908, 10.267, 8.258], [6.268, 4.406, 8.744], [8.918, 1.454, 8.058], [4.84, 5.424, 6.137], [1.635, 1.827, 14.111], [10.433, 8.205, 8.535], [2.569, 6.016, 13.839], [6.44, 3.58, 10.127], [7.622, 9.087, 7.814], [9.096, 6.955, 10.584], [4.16, 0.255, 6.687], [5.475, 5.844, 8.711], [9.84, 0.146, 13.85], [4.175, 7.852, 7.293], [10.364, 5.351, 6.924], [8.543, 8.26, 6.762], [1.026, 4.237, 7.067], [1.485, 4.844, 13.585], [3.672, 5.784, 11.033], [4.233, 2.712, 5.543], [6.945, 1.146, 11.137], [5.255, 3.833, 6.158], [8.326, 2.513, 15.708], [6.331, 0.704, 25.152], [6.539, 2.621, 21.108], [6.334, 4.204, 25.162], [1.08, 0.702, 25.153], [10.056, 1.097, 17.413], [2.376, 9.444, 24.784], [5.933, 9.567, 19.588], [6.09, 5.849, 21.041], [9.101, 2.452, 23.393], [5.141, 0.812, 21.568], [0.926, 5.908, 19.454], [7.539, 3.725, 17.989], [8.773, 7.704, 25.205], [6.379, 5.95, 23.201], [5.379, 3.719, 17.913], [5.202, 4.077, 21.594], [6.376, 9.454, 23.195], [9.59, 6.027, 20.653], [-0.125, 0.621, 21.524], [0.409, 9.798, 19.286], [5.4, 7.746, 21.612], [6.38, 2.46, 23.199], [-0.163, 4.306, 21.538], [-0.075, 9.643, 17.169], [1.128, 5.948, 23.201], [2.378, 2.448, 24.786], [6.332, 7.705, 25.154], [9.267, 0.528, 19.674], [7.616, 4.381, 20.923], [7.628, 9.45, 24.779], [3.848, 9.446, 23.393], [-0.286, 0.702, 23.679], [7.628, 2.45, 24.783], [2.298, 0.979, 20.972], [7.628, 5.951, 24.786], [2.377, 5.946, 24.788], [-0.287, 7.701, 23.68], [3.521, 7.698, 25.211], [4.005, 0.373, 20.01], [3.526, 4.196, 25.213], [7.746, 0.49, 20.975], [4.962, 7.698, 23.683], [-0.03, 7.715, 21.432], [3.85, 5.948, 23.4], [6.774, 9.847, 17.826], [1.08, 7.698, 25.156], [-0.283, 4.201, 23.683], [2.331, 3.733, 20.428], [1.314, 9.513, 21.053], [8.773, 0.698, 25.204], [9.1, 9.452, 23.387], [3.549, 4.546, 18.172], [3.521, 0.693, 25.206], [1.13, 2.458, 23.2], [1.955, 5.868, 16.412], [9.915, 2.378, 19.63], [3.094, 9.178, 20.336], [6.881, 9.038, 21.249], [4.967, 4.2, 23.687], [4.12, 0.053, 15.055], [0.84, 2.506, 21.081], [6.066, 5.586, 18.944], [3.853, 2.45, 23.399], [1.126, 9.449, 23.197], [8.776, 4.199, 25.207], [4.962, 0.698, 23.681], [7.814, 7.234, 20.905], [-0.101, 5.609, 16.432], [1.084, 4.201, 25.161], [8.783, 6.082, 18.609], [9.101, 5.951, 23.397], [8.451, 5.921, 15.995], [2.055, 9.541, 16.888], [8.315, 0.381, 13.31], [0.19, 9.895, 12.67], [2.384, 7.593, 16.815], [3.173, 7.263, 18.306], [7.453, 4.21, 13.985], [5.718, 0.483, 14.499], [8.68, 9.383, 18.233], [7.276, 6.074, 17.496], [2.652, 1.384, 18.445], [7.69, 1.2, 18.258], [0.405, 7.62, 16.94], [3.603, 7.766, 15.413], [6.081, 5.05, 16.455], [5.401, 2.396, 19.424], [5.752, 2.167, 14.022], [5.474, 4.785, 12.641], [4.267, 2.773, 11.692], [4.603, 10.324, 17.673], [8.851, 2.564, 17.355], [3.803, 6.037, 20.598], [10.195, 3.852, 17.276], [3.328, 0.907, 16.909], [4.507, 2.282, 16.668], [2.644, 5.264, 19.572], [6.798, -0.007, 15.83], [9.886, 9.833, 15.231]]}, "run_times": ["melt and quench of 2 cells with the learned potential PET-MAD, 64 runs (172 atoms): 2,326 to 5,954 s each on 4 vCPUs (AMD EPYC, Intel Xeon).", "r²SCAN relaxation, 128 runs (172 atoms): 147 to 1,812 s each on 16 vCPUs (AMD EPYC, Intel Xeon).", "HSE06 single point, 4 runs (172 atoms): 486 to 867 s each on 16 vCPUs (AMD EPYC, Intel Xeon)."]}